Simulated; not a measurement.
{"formula": "C12H15ClN2OS", "space_group": "P-1", "property": "refractive index and optical absorption", "method": {"name": "r²SCAN+rVV10 by independent particles, moved to HSE06's gap, without excitons, local fields, phonons or spin–orbit coupling", "program": "dft", "known_error": "In our tests on three crystals of molecules or rare-gas atoms the refractive index was 6 to 9% too high, partly because their relaxed cells are denser than the measured ones."}, "notes": ["Local fields, which are strong in a molecule or a molecular ion, would lower the index most along its bonds, and can halve the birefringence, though they hardly changed a carbonate's.", "The onsets rest on HSE06's gap, which is too narrow in such crystals, and leave out excitons, which lower a real edge and so take back much of that error, or reverse it. In our two tests, that gap lay 0.3 and 0.4 eV above the measured edge of absorption.", "Coordinates of k are in the reciprocal axes of the conventional cell.", "The remaining notes are on the crystal's structure and ground state.", "In a crystal of molecules, the gap in r²SCAN+rVV10 was typically 35 to 45% narrower than by G₀W₀ in our tests."], "values": {"refractive_index_at_long_wavelengths": 1.72, "electronic_permittivity": 2.97, "refractive_index_at_589_nm": 1.76, "refractive_index_at_589_nm_by_polarisation": {"at 42° from c": 1.66, "at 27° from a": 1.72, "at 15° from b": 1.89}, "birefringence_at_long_wavelengths": 0.199, "birefringence_at_589_nm": 0.223, "abbe_number": 28, "onset_of_direct_absorption_at_1_per_μm_eV": 4.92, "onset_above_band_gap_eV": 0.01, "onset_of_direct_absorption_at_10_per_μm_eV": 4.94, "direct_absorption_at_589_nm_per_μm": 0, "efficiency_of_an_ideal_solar_cell_0.5_μm_thick_by_direct_absorption_percent": 0.0}, "structure": {"cell": {"a": 6.119, "b": 10.748, "c": 11.094, "alpha": 111.79, "beta": 98.16, "gamma": 101.17}, "sites": [["C", "2i", 0.0157, 0.0079, 0.3159], ["C", "2i", 0.0322, 0.4265, 0.3479], ["C", "2i", 0.1102, 0.8333, 0.1079], ["C", "2i", 0.0796, 0.3215, 0.3829], ["C", "2i", 0.0972, 0.7901, 0.6301], ["C", "2i", 0.1786, 0.8179, 0.2396], ["C", "2i", 0.1156, 0.2742, 0.9762], ["C", "2i", 0.1942, 0.5797, 0.6984], ["C", "2i", 0.295, 0.8249, 0.0294], ["C", "2i", 0.3239, 0.7931, 0.6759], ["C", "2i", 0.3727, 0.688, 0.7099], ["C", "2i", 0.4911, 0.8341, 0.3982], ["H", "2i", 0.0548, 0.8879, 0.4204], ["H", "2i", 0.1258, 0.7079, 0.2223], ["H", "2i", 0.1694, 0.5134, 0.3588], ["H", "2i", 0.09, 0.3788, 1.0101], ["H", "2i", 0.2381, 0.8391, 0.9389], ["H", "2i", 0.1753, 0.2559, 0.0639], ["H", "2i", 0.255, 0.3255, 0.4216], ["H", "2i", 0.3256, 0.7219, -0.0002], ["H", "2i", 0.2478, 0.2696, 0.9194], ["H", "2i", 0.3228, 0.1319, 0.5741], ["H", "2i", 0.456, 0.9027, 0.0876], ["H", "2i", 0.424, 0.8865, 0.4841], ["H", "2i", 0.4355, 0.7214, 0.3686], ["H", "2i", 0.461, 0.8809, 0.6885], ["H", "2i", 0.4519, 0.3076, 0.2516], ["O", "2i", 0.4183, 0.8677, 0.2894], ["N", "2i", 0.0501, 0.898, 0.5972], ["N", "2i", 0.0553, 0.8935, 0.3296], ["S", "2i", 0.0628, 1.0088, 0.1625], ["Cl", "2i", 0.2577, 0.4496, 0.7436]], "relaxed_in": "r²SCAN+rVV10", "starting_structure": "a measured one from the Crystallography Open Database"}, "ground_state": {"method": "r²SCAN+rVV10", "program": "dft", "energy_above_hull_meV_per_atom": 219, "magnetic_order": "none"}, "notes_on_the_results": {"notes": ["Every transition is moved up by 0.83 eV, which makes the least direct gap 4.92 eV, as in HSE06. That is also its band gap, to within 0.02 eV.", "The transition across r²SCAN+rVV10's least direct gap, at the zone-boundary point k = (0, 0.5, 0), is weak: its Kane energy 2|p|²/m is 0.94 eV, as a mean over polarisations. That is summed over the 2 transitions within about 0.03 eV of the lowest. The first transition at that point whose mean Kane energy is 1 eV or more lies 0.23 eV higher. But absorption is strong just above that gap, so the transition across the least direct gap doesn't describe the edge.", "Some polarisation reaches 1 per μm at 4.92 eV, and at 5.05 eV all of them do, a spread of 0.13 eV. The first polarisation lies at 24° from a and the last nearly perpendicular to the ab plane, 87° apart.", "Up to 12 eV, the mean ε₂, smoothed by 0.1 eV, has peaks of 3.1 at 5.1 eV, 4.4 at 6.3 eV and 1.6 at 8.2 eV."]}, "run_times": {"this_property": ["HSE06 single point with band energies (64 atoms, 12 k-points, bands at 6 k-points): 36 s on 32 vCPUs (Intel Xeon).", "r²SCAN+rVV10 single point with independent-particle optics (64 atoms, 40 k-points, 20-point k-mesh for the optics, 248 bands, k·p interpolation between the k-points): 61 s on 16 vCPUs (Intel Xeon).", "r²SCAN+rVV10 single point with independent-particle optics (64 atoms, 40 k-points, 1 k-point for the optics, 97 empty bands): 72 s on 16 vCPUs (Intel Xeon).", "Together these used 55 vCPU-minutes."]}}